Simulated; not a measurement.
{"formula": "AsPO4", "space_group": "P2_1/m", "property": "band gap", "method": {"name": "HSE06, without phonons or spin–orbit coupling, but for the values that name the coupling", "program": "dft"}, "notes": ["HSE06's band edges were sought on its k-mesh, at points where the ground state's bands lie at or near their edges, and where its own levels pointed to a narrower gap. So a place that symmetry doesn't fix is usually taken from those bands, and is only rough.", "Coordinates of k are in the reciprocal axes of the conventional cell."], "structure": {"cell": {"a": 4.553, "b": 6.55, "c": 5.065, "beta": 92.39}, "sites": [["As", "2e", 0.2092, 0.25, 0.2105], ["P", "2e", 0.717, 0.25, 0.6139], ["O", "2e", 0.3774, 0.25, 0.5465], ["O", "2e", 0.8421, 0.25, 0.3291], ["O", "4f", 0.1958, 0.5627, 0.2279]], "relaxed_in": "r²SCAN+rVV10", "starting_structure": "a calculated one from the Open Quantum Materials Database"}, "values": {"band_gap_eV": 6.14, "gap_type": "indirect", "valence_top_at": "near k = (0, 0.42, 0.5)", "conduction_bottom_at": "zone-boundary point k = (0, 0, 0.5)", "least_direct_gap_eV": 6.28, "least_direct_gap_at": "near k = (0, 0.33, 0.5)", "band_gap_with_spin_orbit_eV": 6.13}, "ground_state": {"method": "r²SCAN+rVV10", "program": "dft", "energy_above_hull_meV_per_atom": 23, "band_gap_eV": 5.14, "magnetic_order": "none"}, "notes_on_the_results": {"notes": ["The gap with spin–orbit coupling is HSE06's, less the 0.01 eV that the coupling takes from the gap in r²SCAN on this structure.", "The remaining notes are on the crystal's structure and ground state.", "The crystal lies 23 meV per atom above another structure of this formula, a measured one (COD 9009805) in space group Pnma."], "on_the_method": {"known_error": "In our tests on 19 crystals other than halides to which it gave over 6 eV, HSE06 missed the measured gap, mostly an edge of absorption, by 0.65 eV on average, and was usually too narrow."}}, "run_times": {"this_property": ["HSE06 single point with band energies (12 atoms, 45 k-points, bands at 14 k-points): 19 s on 16 vCPUs (AMD EPYC).", "r²SCAN single point, 2 runs (12 atoms): 8 s (60 k-points) and 16 s (240 k-points) on 4 vCPUs (AMD EPYC).", "r²SCAN single point with band energies (12 atoms, 60 k-points, bands at 132 k-points): 7 s on 16 vCPUs (AMD EPYC).", "r²SCAN single point with band energies, 2 runs (12 atoms, 60 k-points): 9 s (bands at 18 k-points) and 11 s (bands at 19 k-points) on 4 vCPUs (AMD EPYC).", "r²SCAN+SOC single point with band energies (12 atoms, 60 k-points, with a search for the band edges over many further k-points): 11 s on 16 vCPUs (AMD EPYC).", "Together these used 13 vCPU-minutes.", "Of these, the runs added for a study of the band edges with spin–orbit coupling (methods run: r²SCAN, r²SCAN+SOC) used 7.7 vCPU-minutes.", "A calculation may also rest on runs that weren't added for it."]}}